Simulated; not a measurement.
{"formula": "CsTaB2O6", "space_group": "Pmn2_1", "property": "point defect", "of": {"defect": "interstitial Cs"}, "method": {"name": "r²SCAN supercell at one k-point, searched from several starting structures in PBEsol, corrected for its size, and set against HSE06's band edges", "program": "VASP 6.6.1, with our DFT code for the band edges and the permittivity, and pydefect 0.10.1 for the correction"}, "notes": ["Charges from +1 to −1 were calculated, in a supercell of 80 atoms whose images lie 10.9 Å apart. There, at one mean-value k-point, away from Γ, VASP relaxed six defect structures with PBEsol, and then, with r²SCAN, the best at each charge that the defect held. A relaxation stops, often at its first step in the second functional, once it is predicted to gain under 4 meV more in the first or 8 meV in the second, and that gain is counted. One that runs out of steps may have up to 50 meV left. The size correction (after Kumagai and Oba) uses a static permittivity of 10 to 22 by axis.", "Only its likeliest places were calculated, so a lower one may have been missed. Only the nearest neighbours are listed, so longer bonds may be left out. In such a compound of Ta, HSE06's gap may be too wide as well as too narrow, and the levels' depths err with it. The edges' error also passes into the formation energies of charged states, and of those with a shallow or localised carrier.", "The remaining notes are on the crystal's structure and ground state.", "In a wide-gap oxide of Ti, V, Nb, Ta, Mo or W, the gap in r²SCAN is typically 0 to 15% below the measured edge of absorption, by our tests."], "caution": "Some of these results are doubtful; see the notes after them.", "structure": {"cell": {"a": 7.606, "b": 3.91, "c": 9.834}, "sites": [["Cs", "2a", 0, -0.0164, 0], ["Ta", "2a", 0, 0.5592, 0.3852], ["B", "4b", 0.1626, 0.4938, 0.6741], ["O", "2a", 0, 0.0382, 0.3827], ["O", "2a", 0, 0.4806, 0.7402], ["O", "4b", 0.1756, 0.5334, 0.5378], ["O", "4b", 0.1914, 0.5368, 0.2517]], "relaxed_in": "r²SCAN", "starting_structure": "a measured one from the Crystallography Open Database"}, "values": {"host_band_gap_eV": 4.94, "stable_charges": [1, 0], "further_charges_may_be_stable": true, "transition_levels": [{"charges": "+1/0", "above_valence_band_eV": 4.48, "below_conduction_band_eV": 0.45, "kind": "electron localised at the defect"}], "formation_energy_with_fermi_level_at_valence_band_top_eV": {"+1": -2.15, "0": 2.33}, "formation_energy_with_fermi_level_in_mid_gap_eV": 0.31, "growth_for_these_energies": {"favours_the_defect": "most", "chemical_potentials_from_elements_at_0_K_eV": {"Cs": -0.94}, "in_equilibrium_with": ["solid Cs₃Ta₅O₁₄ from the Materials Project", "solid TaB from the Materials Project", "solid Cs₂B₄O₇ (structure by analogy)"]}, "opposite_growth": {"chemical_potentials_from_elements_at_0_K_eV": {"Cs": -3.3}, "in_equilibrium_with": ["O₂ gas at 1000 K and 1 bar", "solid CsB₃O₅ from the Materials Project", "solid TaBO₄ from the Materials Project"], "adds_to_formation_energy_eV": 2.36}, "unpaired_electrons": {"+1": 0, "0": 1}, "capture_of_a_carrier": {"charge_before": 0, "captures": "hole", "zero_phonon_line_eV": 4.48, "relaxation_energy_eV": 0.6, "mean_phonon_energy_meV": 110, "huang_rhys_factor": null, "classical_barrier_to_nonradiative_capture_eV": 6.34, "emission_peak_if_radiative_eV": 3.89, "emission_width_at_300_K_eV": 0.61}}, "ground_state": {"method": "r²SCAN", "program": "our DFT code", "energy_above_hull_meV_per_atom": 0, "magnetic_order": "none"}, "notes_on_the_results": {"notes": ["Aligned by the mean electrostatic potential, HSE06's valence-band top lies 0.74 eV below r²SCAN's, and its conduction-band bottom 0.24 eV above r²SCAN's, whose gap is 3.95 eV with the supercell's settings. These values leave out spin–orbit coupling, which narrows the ground state's gap by 0.05 eV. Unless it is said below, a deep level stays put while those edges move, so its depth changes by that edge's shift.", "At the level (+1/0) the electron is localised on a single Ta (one with 6 O neighbours). Its energy is taken from the orbital that it fills, in the distorted cell with that orbital empty, since r²SCAN would spread it out, and moves with the conduction-band bottom from r²SCAN to HSE06. It isn't known whether the defect can turn negative, since no starting structure put a second electron into the first one's distortion.", "At a charge of +1, it has 4 B at 2.80 to 3.00 Å, 10 O at 2.94 to 3.30 Å and 1 Cs at 3.43 Å, and 2 O atoms have moved 0.9 to 1.1 Å away from it. At a charge of 0 the defect has the localised electron. 48% of its orbital is on one Ta, with 29% in all on three more Ta, up to 6.2 Å away. The first Ta's 6 bonds to O, of 1.92 to 2.03 Å, lengthen by between 0.00 and 0.08 Å.", "From its element at 0 K, whatever else that would form, it costs 0.94 eV less.", "At a charge of 0 the defect can capture a hole from the valence-band top, which frees 4.48 eV. The atoms then move, by 2.0 amu^½ Å in mass-weighted distance, and give 0.60 eV to phonons, so the emission peaks at 3.89 eV. Of that relaxation, 0.37 eV is the correction for the cell's size, mostly for the ions' polarisation beyond it. The motion and its forces are only those within the cell. By the forces that set off that motion, the phonons' mean energy is 110 meV, and so the Huang–Rhys factor is 5.4. That makes the band 0.60 eV wide at half its height in the cold, and 0.61 eV at 300 K. The two states' parabolas cross 6.3 eV up, which is the classical barrier to capture without light. Any error in HSE06's gap passes into these energies. Stiff modes rule the phonons' mean energy, and far softer ones the atoms' motion, so that Huang–Rhys factor can't be trusted. The hole is taken from its band's edge, though by this method it first traps itself in this crystal, by 1.06 eV, which would lower the zero-phonon line by as much. In our tests in GaN, this method's emission peaks were 0.15 to 0.9 eV too low.", "O₂ is taken as no richer than at 1000 K and 1 bar, and all else is at 0 K. With the Fermi level less than 2.15 eV above the valence-band top its energy is below zero, so it would form until it had pushed the Fermi level back."], "on_the_method": {"known_error": "This sort of defect wasn't checked systematically, but donors' levels deeper than 0.1 eV were 0.4 eV from measured ones on average, and anion vacancies' 0.6 eV; formation energies were 0.5 eV off for Schottky and Frenkel pairs, nearly all in halides, and a like calculation of neutral oxygen vacancies was 0.8 eV off."}}, "run_times": {"this_property": ["Our DFT code, r²SCAN single point (20 atoms, 36 k-points): 14 s on 4 vCPUs (AMD EPYC).", "Our DFT code, HSE06 single point with band energies (20 atoms, 20 k-points, bands at 3 k-points): 68 s on 16 vCPUs (AMD EPYC).", "Our DFT code, r²SCAN single point with band energies (20 atoms, 72 k-points, bands at 4 k-points): 21 s on 4 vCPUs (AMD EPYC).", "Our DFT code, r²SCAN DFPT Γ-point phonons, permittivity and Born charges with their ground state (20 atoms, 36 k-points, further k-points of its own for the field's response): 64 s on 16 vCPUs (AMD EPYC).", "pydefect, finite-size charge corrections, 14 runs: 2 to 5 s each on 4 vCPUs (AMD EPYC), summing to 48 s.", "Its runs, timed or not, include those on the perfect crystal, and any on an element, but not those behind its hull of competing phases."]}}